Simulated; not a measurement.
{"formula": "K2AuBr2Cl2", "space_group": "Fmmm", "property": "Bader charges", "method": {"name": "r²SCAN+rVV10, with Bader's analysis of the density", "program": "our DFT code", "known_error": "In our tests on over 100 crystals, our DFT code's and VASP's mean charges of an element differed by 0.01 e in the median, and by about 0.3 e at most, in perchlorates, where our DFT code's match a calculation with all the electrons."}, "notes": ["A Bader charge is not an oxidation state: in a salt it's usually smaller, and in an alloy it also counts how the atoms share the space.", "Our own script averages the atoms' charges, and gives any maximum of the density on a bond between two like atoms of a non-metal or metalloid to those atoms.", "The values leave out spin–orbit coupling.", "The remaining notes are on the crystal's structure and ground state.", "Without a U, the gap in r²SCAN+rVV10 of a compound with moments on an open d shell can be several times too narrow.", "r²SCAN+rVV10 can choose the wrong magnetic order, or give one to a crystal that really has none."], "caution": "The crystal's structure or ground state is in some doubt; see the notes after the results.", "values": {"mean_charges_e": {"K": 0.86, "Au": 0.52, "Br": -0.52, "Cl": -0.59}, "mean_basin_volumes_Å3": {"K": 20.8, "Au": 27.6, "Br": 39.3, "Cl": 31.3}}, "structure": {"cell": {"a": 8.15, "b": 9.592, "c": 10.882}, "sites": [["K", "8f", 0.25, 0.25, 0.25], ["Au", "4a", 0, 0, 0], ["Br", "8h", 0, 0.2707, 0], ["Cl", "8i", 0, 0, 0.2221]], "relaxed_in": "r²SCAN+rVV10", "starting_structure": "a calculated one from the Alexandria database"}, "ground_state": {"method": "r²SCAN+rVV10", "program": "our DFT code", "energy_above_hull_meV_per_atom": 43, "magnetic_order": "antiferromagnetic"}, "notes_on_the_results": {"notes": ["The remaining notes are on the crystal's structure and ground state.", "A non-collinear magnetic order, of which none was calculated, is likely to be lower."]}, "run_times": {"this_property": ["Our DFT code, r²SCAN+rVV10 single point with Bader charges (14 atoms, 96 k-points, spin-polarised): 24 s on 16 vCPUs (Intel Xeon)."]}}